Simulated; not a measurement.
{"material": "amorphous Mo₇₀W₃₀", "family": "amorphous metals", "design": {"base": "Mo", "second": "W", "second_percent": 30, "third": null, "third_percent": 0, "fourth": null, "fourth_percent": 0}, "nominal_atomic_percent": {"Mo": 70.0, "W": 30.0}, "method": "The learned potential PET-MAD-S 1.6 cooled 6 melts of about 100 atoms (starting temperature 2500 to 2700 K) at 19 to 180 K/ps, with its pressure corrected to DFT's, to 45% of their starting temperature, and then to 300 K in a few ps. r²SCAN then relaxed each glass's atoms and volume at 0 K. So fast a quench leaves more disorder than a real glass has, and the composition may really crystallise or unmix. VASP then calculated the cells in r²SCAN at one k-point, without spin. A cell counts as relaxed if no force is over 0.15 eV/Å. For the moduli, our DFT code relaxed the atoms of each cell further, to a tolerance of 0.01 eV/Å, in r²SCAN at one k-point, at VASP's volume and with spin treated as in VASP. In the cells that gave moduli, atoms moved by up to 0.74 Å, so some of the moduli are of a slightly different structure from the other values'. Our DFT code then relaxed the atoms again under each of six strains, at ±1%. A cell gives no moduli if an atom then moves by over 0.15 Å. The cells that stay elastic may be stiffer than the others. One k-point is coarse for a metal, so a finer mesh could move the moduli either way. The moduli are Voigt's averages, an upper bound. Neighbours are counted within the mean of their solid-angle shells, and their means are over the atoms. The mean bond length averages each kind of bond's median. The formation energy is from the elements' crystals and molecules, whose runs had their own cutoff and k-meshes, with no correction.", "check_against_measurements": {"summary": "Against measurements on amorphous metals, this method's mean error, and its root-mean-square error in a change, were: density 3% high and 9% (31 cases); Young's modulus 9% low and 17% (58 cases, and 2 with no value). Over amorphous materials of all sorts, they were 1% high and 2% for 50 bond lengths, and 1% high and 13% for 53 coordination numbers. No formation energy or thermal conductivity was compared. Magnetisations were compared almost only for alloys rich in Fe, Co and Ni. The spins start parallel, so a dilute alloy can keep a moment here and really be no ferromagnet, as Co₄₅Y₅₅ did, with 0.12 T. Moduli for which DFT relaxed the atoms under strain, as here, weren't compared with measurements. In those that were, a learned potential proposed how the atoms shift, which relaxes them less fully, and so gives stiffer values. So this record's method is probably further below measured moduli, on average, than that comparison shows.", "properties": {"density": {"bar": "missed, with an error in a change of 9%, against a bar of 5.5% and 80% for predicting no change", "least_change_taken_as_resolved": "10%"}, "Young's modulus": {"bar": "unchecked", "least_change_taken_as_resolved": "22%"}}}, "caution": "Some of these results are doubtful; see the notes after them.", "density_g_per_cm3": {"mean": 12.527, "standard_error": 0.01, "cells": 5}, "youngs_modulus_gpa": {"mean": 153.369, "standard_error": 9.986, "cells": 4}, "mean_coordination": {"mean": 12.968, "standard_error": 0.04, "cells": 5}, "mean_bond_length_angstrom": {"mean": 2.889, "standard_error": 0.005, "cells": 5}, "formation_energy_ev_per_atom": {"mean": 0.347, "standard_error": 0.013, "cells": 5}, "reuss_lower_bound_on_youngs_modulus_gpa": 140.584, "neighbours": {"Mo": {"Mo": {"number": 9.046, "median_distance_angstrom": 2.892}, "W": {"number": 3.903, "median_distance_angstrom": 2.887}}, "W": {"Mo": {"number": 9.107, "median_distance_angstrom": 2.887}, "W": {"number": 3.907, "median_distance_angstrom": 2.875}}}, "notes_on_the_results": {"remarks": ["3 of the 6 melts showed Bragg peaks at first, and ended amorphous only when cooled again, faster.", "1 of the 6 melts ended with crystallites or stacked layers, and is left out.", "Cell 6 gave no elastic constants. An atom moved by over 0.15 Å under a strain of 1%, which doesn't count as elastic."]}, "run_times": ["tight r²SCAN relaxation in our DFT code, 5 runs (100 atoms): 23 to 110 s each on 16 vCPUs (AMD EPYC, Intel Xeon).", "r²SCAN relaxations in our DFT code at a strain of each sign, 28 runs (100 atoms): 62 to 224 s each on 16 vCPUs (AMD EPYC, Intel Xeon)."]}